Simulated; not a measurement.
{"formula": "CoF3", "space_group": "P3_121", "property": "band gap", "method": {"name": "HSE06, without phonons or spin–orbit coupling", "program": "dft", "known_error": "In our tests on 44 magnetic insulators of 3d metals, HSE06 missed the measured gap, mostly an edge of absorption, by 0.7 eV on average, and was usually too wide."}, "notes": ["Those differ slightly, which adds to the error of any difference between the runs, and can by itself fail a check.", "Whether the gap is direct is judged in the zone of the magnetic cell, which is twice as large as the crystal's primitive cell and folds its bands.", "Excitations within a partly filled d shell can absorb light far below this gap.", "The remaining notes are on the crystal's structure and ground state.", "r²SCAN+U can choose the wrong magnetic order, or give one to a crystal that really has none.", "With a U, an order of the d orbitals can distort a crystal far more than it really does."], "structure": {"cell": {"a": 5.385, "c": 6.581}, "sites": [["Co", "3a", 0.3349, 0, "1/3"], ["F", "3b", 0.8188, 0, "5/6"], ["F", "6c", 0.1913, 0.6927, 0.5078]], "relaxed_in": "r²SCAN+U (U = 2.3 eV on Co)", "starting_structure": "a calculated one from the Open Quantum Materials Database"}, "values": {"band_gap_eV": 4.28, "gap_type": "indirect, but nearly direct", "least_direct_gap_eV": 4.3, "sizes_of_the_largest_moments_within_atomic_spheres_μB": {"Co": 3.16}}, "measured": ["Measured on CoF3 (R-3c): ordered moment 4.4 μB (for Co, 4.2 K)."], "ground_state": {"method": "r²SCAN+U", "program": "dft", "energy_above_hull_meV_per_atom": 15, "band_gap_eV": 2.66, "magnetic_order": "antiferromagnetic"}, "notes_on_the_results": {"notes": ["The remaining notes are on the crystal's structure and ground state.", "The crystal's relaxation began in space group P3 with 12 atoms in the primitive cell, and ended within 0.03 Å of the higher symmetry of space group P3_121.", "The crystal lies 15 meV per atom above another structure of this formula, in space group C2/c."]}, "run_times": {"this_property": ["HSE06 single point with band energies (24 atoms, 30 k-points, bands at 4 k-points, spin-polarised): 1.9 min on 16 vCPUs (Intel Xeon).", "PBEsol+U single point (24 atoms, 9 k-points, spin-polarised): 26 s on 4 vCPUs (Intel Xeon).", "PBEsol+U single point (24 atoms, 9 k-points, spin-polarised): 5 s on 16 vCPUs (Intel Xeon).", "PBEsol+U search for the lowest filling of the orbitals (24 atoms, 9 k-points, spin-polarised, light settings): 2.0 min on 4 vCPUs (Intel Xeon).", "HSE06 single point with band energies (24 atoms, 30 k-points, bands at 4 k-points, spin-polarised): 34 min on 16 vCPUs (Intel Xeon).", "Together these used 9.8 vCPU-hours."]}}